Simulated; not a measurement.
{"material": "amorphous SiO₂/largely crystalline HfO₂ with an oxide layer of 50% B and 50% V", "family": "dipole layers between amorphous silica and largely crystalline hafnia", "design": {"dopant": "B", "codopant": "V", "share": 50}, "added_cations_1e14_per_cm2": {"B": 3.63, "V": 3.63}, "method": "Learned potentials made this structure. NEP89 quenched the two films, and PET-MAD relaxed them, and then, with every mass set to 25 u, melted the middle of the stack at 5000 K, held it at 3200 K for 4.5 ps, cooled it to 1400 K in 9 ps and then to 100 K, and relaxed it. r²SCAN at 500 eV (PAW, Γ point, dipole correction) then relaxed it for up to 12 steps, towards 0.12 eV/Å. Atoms tagged 0 stayed where the potentials put them, and those tagged 2 moved as one body. The undoped stacks' and crystalline oxides' values were calculated beforehand in the DFT code, with the same PAW files. A threshold shift is the vacuum step of a blank, which is the same stack with a layer of HfO₂, less this stack's.", "check_against_measurements": "This method missed its check: for six elements, differences between mean shifts were 0.32 V off, where 0.25 was allowed and predicting no change gives 0.44. That supports a large change's direction, and not its size. The other quantities are unchecked. No measured shift was compared for B. No measured shift was compared for V.", "limits": "There is no silicon channel, gate metal or fixed charge, and the layer was put at the interface by hand. The potentials have no explicit long-range electrostatics. PET-MAD's energies favour large dipoles more than r²SCAN's do, so it probably exaggerates differences between layers. The slab's free faces can set its gap. The melt's height is fixed by an assumed volume for each oxide, which the added thickness mostly repeats.", "note": "This is one small glass. Its step scatters from glass to glass by 0.6 to 1.2 V, depending on the layer, so only the mean of many is a prediction. A state's shares are as the DFT code divides it among the atoms, and another division would give other shares.", "zero_of_the_shifts": "The blank only adds HfO₂ to HfO₂, which should shift nothing, yet its vacuum step lies 0.26 ± 0.05 V from that of the stack with no layer, for an unknown cause. So the zero of these shifts is unsure by about that much, and those from the blank were mostly more negative than the measured ones. This layer's mean shift is negative from the blank and positive from the stack with no layer, so the calculation doesn't show which way it moves a threshold.", "threshold_shift_of_all_cells_V": {"mean": -0.164, "standard_error": 0.074, "cells": 119, "mean_from_the_stack_with_no_layer": 0.111}, "left_out_of_the_mean_because": "the gap was under 0.2 eV", "r2SCAN": {"vacuum_step_hafnia_less_silica_eV": -1.556, "slab_gap_eV": 0.103, "highest_filled_state_shares": {"O": 0.93, "Si": 0.06, "Hf": 0.0, "V": 0.0, "B": 0.0}, "lowest_empty_state_shares": {"O": 0.23, "Si": 0.0, "Hf": 0.05, "V": 0.72, "B": 0.0}, "threshold_shift_V": -0.015, "largest_force_left_eV_per_angstrom": 0.116, "dopants": {"B": {"effective_coordination_number": 2.97, "oxygen_bond_angstrom": 1.369, "share_of_its_oxygens_on_Si": 0.0, "share_of_its_oxygens_on_Hf": 0.83}, "V": {"effective_coordination_number": 3.96, "oxygen_bond_angstrom": 1.724, "share_of_its_oxygens_on_Si": 0.06, "share_of_its_oxygens_on_Hf": 0.69}}, "Si_O_Si_bridges": 47, "oxygens_on_one_Si": 2, "O_O_bonds": 0}, "structure_from_the_learned_potentials": {"cell_angstrom": [10.5, 10.5, 29.0], "elements": "O Si Si O O Si Si O O Si O O O O O O Si Si O O O O O Si O O O O O Si O O Si Si Si O O O O O Si O Si O O Si O Si O O O O O O Si Si Si O Si O Si O O O O O Si Si Si O O O O O O O Hf O O Hf Hf O Hf O Hf O O Hf O O O Hf O O Hf O Hf O O Hf O O O O Hf O O O Hf Hf O O O Hf O Hf O Hf O O O Hf O Hf O Hf O O O Hf O O Hf O O Hf O Hf O O O Hf O O O V O O O O O O V O B O V O B O O B O V B O O O", "tags": "011101101001001000001100111100000101100011010011010001100011010011011000122121121211212112122221111211222212211222212111211221121211122122112122111111111111111111111111", "positions_angstrom": [[3.617, 1.126, 7.228], [0.09, 2.22, 11.207], [8.123, 0.741, 11.734], [8.034, 0.833, 10.113], [2.63, 7.328, 5.401], [6.984, 5.718, 11.46], [2.98, 1.466, 11.332], [6.095, 4.151, 5.638], [7.363, 6.957, 12.496], [1.507, 3.139, 6.024], [9.418, 0.23, 5.855], [2.095, 8.471, 9.814], [2.141, 4.634, 5.785], [0.182, 6.115, 5.847], [6.08, 2.79, 9.97], [10.441, 2.784, 5.692], [6.279, 2.517, 5.828], [1.749, 6.162, 6.177], [7.219, 9.412, 6.707], [8.988, 1.961, 7.778], [3.021, 10.372, 11.648], [0.927, 5.927, 13.466], [2.459, 2.173, 5.127], [8.832, 9.543, 6.808], [6.324, 4.32, 12.081], [4.424, 8.355, 10.956], [8.682, 7.915, 10.453], [0.276, 5.433, 16.344], [9.32, 8.074, 6.411], [2.61, 7.685, 8.497], [4.846, 8.746, 6.168], [6.202, 2.205, 7.427], [6.778, 5.261, 6.629], [8.418, 8.174, 12.041], [9.443, 6.507, 6.783], [0.09, 1.216, 9.858], [6.78, 1.659, 12.297], [1.699, 2.822, 7.619], [9.465, 6.393, 8.415], [7.808, 2.2, 5.377], [0.649, 7.075, 12.33], [5.842, 6.254, 10.468], [3.26, 8.761, 5.944], [0.285, 6.475, 10.857], [5.09, 1.649, 5.112], [9.194, 1.832, 6.153], [3.079, 1.641, 9.739], [2.876, 8.813, 11.2], [9.324, 9.931, 8.306], [8.299, 5.386, 10.601], [3.969, 6.852, 8.81], [2.619, 8.9, 7.422], [6.53, 4.688, 8.128], [9.509, 1.391, 12.22], [5.905, 2.848, 11.531], [3.077, 2.262, 8.255], [6.088, 8.315, 7.074], [6.265, 6.781, 6.584], [9.374, 6.468, 10.023], [10.224, 3.688, 10.886], [3.602, 1.123, 5.597], [4.397, 2.252, 12.032], [8.343, 5.433, 6.284], [1.749, 6.509, 7.785], [7.882, 9.703, 12.261], [2.006, 7.993, 12.299], [5.746, 3.326, 8.505], [9.257, 0.898, 9.007], [5.111, 7.48, 9.766], [5.972, 8.356, 8.707], [3.092, 10.142, 5.094], [4.138, 3.494, 8.355], [1.312, 7.729, 18.281], [0.287, 7.819, 21.882], [0.335, 9.57, 23.837], [6.822, 9.992, 20.108], [1.701, 9.568, 22.362], [7.953, 9.212, 16.778], [4.482, 10.186, 14.247], [6.95, 2.562, 22.381], [0.004, 7.888, 19.787], [5.539, 0.816, 21.892], [5.274, 1.472, 14.16], [4.6, 2.421, 15.775], [9.542, 4.313, 23.473], [5.737, 0.169, 17.577], [8.394, 9.566, 23.902], [2.681, 0.68, 19.437], [2.242, 2.602, 20.28], [8.061, 4.312, 22.094], [3.97, 9.622, 20.273], [6.95, 6.063, 22.38], [3.137, 9.566, 23.897], [8.396, 6.066, 23.902], [1.701, 2.568, 22.36], [4.649, 1.235, 19.436], [3.048, 7.945, 19.471], [3.938, 6.17, 20.16], [2.957, 1.41, 14.162], [6.953, 9.564, 22.376], [8.076, 6.698, 15.624], [9.323, 9.467, 20.0], [5.58, 2.562, 23.853], [5.534, 4.311, 21.894], [1.7, 6.068, 22.362], [2.816, 7.819, 22.078], [10.392, 8.398, 16.061], [8.065, 7.814, 22.089], [9.54, 7.815, 23.472], [2.668, 4.493, 19.72], [7.106, 5.523, 19.955], [5.536, 7.807, 21.894], [8.395, 2.562, 23.906], [9.542, 0.815, 23.471], [5.581, 6.06, 23.853], [9.396, 0.867, 20.154], [0.284, 4.317, 21.881], [4.896, 2.372, 17.811], [6.853, 4.287, 14.866], [2.937, 9.594, 17.942], [0.337, 2.568, 23.838], [2.266, 2.386, 15.783], [6.951, 2.56, 17.685], [4.283, 4.316, 23.474], [5.579, 9.564, 23.843], [5.475, 6.094, 18.941], [6.99, 1.048, 14.989], [2.818, 0.816, 22.076], [8.134, 2.483, 20.168], [4.283, 7.815, 23.474], [5.047, 6.283, 15.497], [4.493, 4.113, 18.76], [7.469, 0.687, 16.812], [2.814, 4.32, 22.078], [0.336, 6.066, 23.839], [1.876, 8.62, 16.49], [0.289, 0.822, 21.88], [4.284, 0.815, 23.473], [0.622, 3.364, 14.665], [1.5, 6.255, 20.258], [8.067, 0.814, 22.086], [7.893, 3.975, 18.876], [3.138, 2.567, 23.889], [3.138, 6.069, 23.894], [0.624, 1.081, 18.964], [8.923, 7.837, 16.685], [9.634, 4.377, 18.147], [9.843, 7.952, 12.811], [2.838, 7.179, 15.578], [0.571, 1.478, 16.544], [1.558, 9.335, 20.242], [5.342, 8.151, 18.876], [1.15, 4.906, 14.889], [3.904, 6.596, 17.579], [0.017, 1.228, 17.718], [2.175, 9.874, 14.996], [5.443, 9.907, 19.244], [1.506, 4.444, 18.12], [3.161, 0.045, 14.42], [1.611, 2.068, 11.874], [9.152, 1.053, 17.937], [3.908, 6.65, 16.217], [2.676, 4.397, 15.466], [6.659, 5.606, 15.729], [0.314, 4.761, 17.574], [2.913, 1.844, 17.64], [9.159, 7.266, 18.269], [6.667, 5.184, 17.432]]}, "structure_after_r2SCAN": {"cell_angstrom": [10.5, 10.5, 29.0], "elements": "O Si Si O O Si Si O O Si O O O O O O Si Si O O O O O Si O O O O O Si O O Si Si Si O O O O O Si O Si O O Si O Si O O O O O O Si Si Si O Si O Si O O O O O Si Si Si O O O O O O O Hf O O Hf Hf O Hf O Hf O O Hf O O O Hf O O Hf O Hf O O Hf O O O O Hf O O O Hf Hf O O O Hf O Hf O Hf O O O Hf O Hf O Hf O O O Hf O O Hf O O Hf O Hf O O O Hf O O O V O O O O O O V O B O V O B O O B O V B O O O", "tags": "011101101001001000001100111100000101100011010011010001100011010011011000122121121211212112122221111211222212211222212111211221121211122122112122111111111111111111111111", "positions_angstrom": [[3.617, 1.126, 7.228], [0.049, 2.161, 11.336], [8.16, 0.609, 11.743], [8.054, 0.767, 10.132], [2.63, 7.328, 5.401], [6.981, 5.65, 11.423], [2.985, 1.412, 11.311], [6.095, 4.151, 5.638], [7.367, 6.856, 12.487], [1.507, 3.139, 6.024], [9.418, 0.23, 5.855], [2.074, 8.437, 9.819], [2.141, 4.634, 5.785], [0.182, 6.115, 5.847], [6.112, 2.754, 9.949], [10.441, 2.784, 5.692], [6.279, 2.517, 5.828], [1.749, 6.162, 6.177], [7.219, 9.412, 6.707], [8.988, 1.961, 7.778], [2.985, 10.317, 11.632], [0.94, 5.804, 13.444], [2.459, 2.173, 5.127], [8.832, 9.543, 6.808], [6.32, 4.26, 12.056], [4.401, 8.301, 10.971], [8.698, 7.868, 10.47], [0.282, 4.969, 16.251], [9.32, 8.074, 6.411], [2.61, 7.685, 8.497], [4.846, 8.746, 6.168], [6.202, 2.205, 7.427], [6.778, 5.261, 6.629], [8.409, 8.08, 12.055], [9.443, 6.507, 6.783], [0.066, 1.318, 9.868], [6.84, 1.594, 12.276], [1.699, 2.822, 7.619], [9.465, 6.393, 8.415], [7.808, 2.2, 5.377], [0.637, 6.968, 12.329], [5.838, 6.228, 10.454], [3.26, 8.761, 5.944], [0.277, 6.382, 10.849], [5.09, 1.649, 5.112], [9.194, 1.832, 6.153], [3.1, 1.598, 9.722], [2.853, 8.756, 11.207], [9.324, 9.931, 8.306], [8.268, 5.342, 10.52], [3.969, 6.852, 8.81], [2.619, 8.9, 7.422], [6.53, 4.688, 8.128], [9.598, 1.078, 12.26], [5.951, 2.777, 11.508], [3.077, 2.262, 8.255], [6.088, 8.315, 7.074], [6.265, 6.781, 6.584], [9.367, 6.426, 10.014], [9.976, 3.582, 11.346], [3.602, 1.123, 5.597], [4.454, 2.14, 11.993], [8.343, 5.433, 6.284], [1.749, 6.509, 7.785], [7.826, 9.589, 12.272], [1.975, 7.923, 12.299], [5.746, 3.326, 8.505], [9.263, 0.905, 9.013], [5.115, 7.466, 9.766], [5.972, 8.356, 8.707], [3.092, 10.142, 5.094], [4.138, 3.494, 8.355], [1.495, 7.346, 18.092], [0.44, 7.356, 21.717], [0.488, 9.107, 23.672], [7.007, 9.607, 19.892], [1.854, 9.105, 22.197], [8.215, 8.922, 16.581], [4.53, 9.981, 14.183], [7.103, 2.098, 22.215], [0.194, 7.44, 19.614], [5.692, 0.353, 21.727], [5.358, 1.263, 14.044], [4.705, 2.217, 15.657], [9.695, 3.849, 23.307], [5.903, -0.227, 17.399], [8.547, 9.103, 23.737], [2.822, 0.246, 19.286], [2.402, 2.172, 20.11], [8.214, 3.848, 21.929], [4.154, 9.192, 20.114], [7.103, 5.599, 22.215], [3.29, 9.103, 23.731], [8.549, 5.602, 23.737], [1.854, 2.104, 22.194], [4.795, 0.805, 19.275], [3.235, 7.525, 19.292], [4.071, 5.74, 20.005], [3.036, 1.24, 14.044], [7.106, 9.1, 22.211], [8.22, 6.37, 15.461], [9.495, 8.998, 19.91], [5.733, 2.098, 23.688], [5.688, 3.848, 21.729], [1.853, 5.605, 22.197], [2.969, 7.355, 21.913], [10.604, 7.953, 15.852], [8.218, 7.35, 21.924], [9.693, 7.351, 23.307], [2.798, 4.058, 19.542], [7.236, 5.109, 19.861], [5.689, 7.344, 21.728], [8.548, 2.098, 23.74], [9.695, 0.352, 23.306], [5.734, 5.597, 23.688], [9.478, 0.39, 20.016], [0.438, 3.854, 21.716], [5.018, 1.979, 17.656], [7.081, 3.901, 14.77], [3.154, 9.191, 17.812], [0.49, 2.104, 23.673], [2.316, 2.129, 15.709], [7.066, 2.194, 17.556], [4.436, 3.852, 23.309], [5.733, 9.101, 23.678], [5.628, 5.679, 18.813], [7.057, 0.762, 14.862], [2.972, 0.353, 21.911], [8.188, 2.027, 20.065], [4.436, 7.351, 23.309], [5.239, 5.858, 15.4], [4.633, 3.707, 18.598], [7.62, 0.36, 16.643], [2.968, 3.857, 21.913], [0.489, 5.602, 23.674], [2.069, 8.298, 16.341], [0.442, 0.358, 21.715], [4.438, 0.351, 23.308], [0.652, 3.043, 14.441], [1.62, 5.791, 20.064], [8.22, 0.351, 21.92], [8.02, 3.548, 18.802], [3.291, 2.104, 23.724], [3.291, 5.606, 23.728], [0.754, 0.614, 18.84], [9.114, 7.49, 16.496], [9.79, 3.952, 18.155], [9.831, 7.835, 12.829], [3.144, 6.983, 15.405], [0.591, 1.381, 16.503], [1.73, 8.883, 20.08], [5.522, 7.734, 18.717], [1.119, 4.582, 14.722], [4.04, 6.199, 17.439], [0.11, 0.94, 17.654], [2.25, 9.812, 15.072], [5.602, 9.508, 19.052], [1.652, 3.942, 17.911], [3.234, -0.109, 14.378], [1.643, 2.065, 11.842], [9.248, 0.719, 17.871], [4.116, 6.322, 16.081], [2.658, 4.139, 15.317], [6.86, 5.224, 15.618], [0.418, 4.295, 17.464], [3.048, 1.415, 17.48], [9.333, 6.919, 18.08], [6.874, 4.818, 17.326]]}, "run_times": ["melt and quench of 2 cells with the learned potential PET-MAD, 64 runs (168 atoms): 3,073 to 8,856 s each on 4 vCPUs (AMD EPYC, Intel Xeon).", "r²SCAN relaxation, 128 runs (168 atoms): 133 to 904 s each on 16 vCPUs (AMD EPYC, Intel Xeon).", "HSE06 single point, 4 runs (168 atoms): 426 to 1,150 s each on 16 vCPUs (AMD EPYC, Intel Xeon)."]}